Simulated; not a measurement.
{"formula": "Sr5GeSb2", "space_group": "Pnma", "property": "electric field gradients and quadrupole couplings", "method": {"name": "r²SCAN+rVV10", "program": "dft", "known_error": "In our tests on 74 crystals, 83 quadrupole couplings of various elements lay typically 10% from the measured ones, and within 25% four times in five, though small ones can be far off."}, "notes": ["The gradients are for atoms at rest. Vzz is the tensor's principal value of largest size. A coupling is the size of eQVzz/h, for the isotope's tabulated quadrupole moment Q (Stone, IAEA, INDC(NDS)-0833, 2021). A site's number counts its element's sites in the structure's order.", "Spin–orbit coupling is left out, which can move the gradients at and beside Sb. In our tests it moved some heavy elements' by next to nothing, and Bi's in Bi₂Se₃ by over half.", "The remaining notes are on the crystal's structure and ground state.", "Without spin–orbit coupling, a narrow gap in r²SCAN+rVV10 of a compound of Sb, Te, Hg or Tl can be too wide as well as too narrow."], "caution": "Some of these results are doubtful; see the notes after them.", "structure": {"cell": {"a": 13.579, "b": 9.879, "c": 8.472}, "sites": [["Sr", "4c", 0.0002, 0.25, 0.0511], ["Sr", "4c", 0.1941, 0.25, 0.6571], ["Sr", "4c", 0.285, 0.25, 0.1794], ["Sr", "8d", 0.0838, 0.5248, 0.3306], ["Ge", "4c", 0.0064, 0.25, 0.4468], ["Sb", "8d", 0.1695, 0.0047, 0.9527]], "relaxed_in": "r²SCAN+rVV10", "starting_structure": "a calculated one from the Alexandria database"}, "values": {"sites": {"Sr1": {"Vzz_1e21_V_per_m2": 6.0, "asymmetry": 0.04, "isotope": "87Sr", "quadrupole_coupling_size_MHz": 44.2, "highest_NQR_line_MHz": 7.37}, "Sr2": {"Vzz_1e21_V_per_m2": 1.55, "asymmetry": 0.32, "isotope": "87Sr", "quadrupole_coupling_size_MHz": 11.4, "highest_NQR_line_MHz": 1.89}, "Sr3": {"Vzz_1e21_V_per_m2": 1.83, "asymmetry": 0.73, "isotope": "87Sr", "quadrupole_coupling_size_MHz": 13.5, "highest_NQR_line_MHz": 2.14}, "Sr4": {"Vzz_1e21_V_per_m2": -4.5, "asymmetry": 0.96, "isotope": "87Sr", "quadrupole_coupling_size_MHz": 33.2, "highest_NQR_line_MHz": 5.09}, "Ge": {"Vzz_1e21_V_per_m2": 7.81, "asymmetry": 0.79, "isotope": "73Ge", "quadrupole_coupling_size_MHz": 37.0, "highest_NQR_line_MHz": 5.84}, "Sb": {"Vzz_1e21_V_per_m2": 4.68, "asymmetry": 0.94, "Vzz_axis": "towards a neighbouring Sr", "isotope": "121Sb", "quadrupole_coupling_size_MHz": 61.4, "highest_NQR_line_MHz": 16.4}}}, "ground_state": {"method": "r²SCAN+rVV10", "program": "dft", "energy_above_hull_meV_per_atom": 0, "magnetic_order": "none"}, "notes_on_the_results": {"notes": ["By Löwdin's projections, Sb's p orbital along the axis of Vzz holds 1.33 electrons, and the two across it 1.36 each on average. These counts move charge from anions to cations, so they compare only between sites with like neighbours, and to about 0.03 electron. In our tests an imbalance of under 0.2 electron followed the gradient poorly.", "Where the asymmetry is near 1, Vzz's sign and axis say little."]}, "run_times": {"this_property": ["r²SCAN+rVV10 single point with electric field gradients (32 atoms, 36 k-points): 31 s on 16 vCPUs (AMD EPYC).", "r²SCAN+rVV10 single point (32 atoms, 36 k-points): 50 s on 16 vCPUs (AMD EPYC).", "Together these used 22 vCPU-minutes."]}}